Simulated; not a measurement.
{"formula": "Y4Co2In5", "space_group": "P2/m", "property": "electric field gradients and quadrupole couplings", "method": {"name": "r²SCAN", "program": "dft", "known_error": "In our tests on 74 crystals, none a known magnet or with a U, 83 quadrupole couplings lay typically 10% from the measured ones, but small ones can be far off, and in four salts with nearly degenerate d orbitals Fe's Mössbauer splittings were mostly 1.6 to 3 times too large."}, "notes": ["The gradients are for atoms at rest. Vzz is the tensor's principal value of largest size. A coupling is the size of eQVzz/h, for the isotope's tabulated quadrupole moment Q (Stone, IAEA, INDC(NDS)-0833, 2021). A site's number counts its element's sites in the structure's order.", "Spin–orbit coupling is left out, which can move the gradients at and beside In. In our tests it moved some heavy elements' by next to nothing, and Bi's in Bi₂Se₃ by over half.", "The gradients are those of the magnetic state, whose order, uneven filling of the orbitals or slight distortion can give a site a gradient or an asymmetry that the structure's symmetry forbids. Where it makes a site's atoms differ, the largest is given. An NQR line leaves out the hyperfine field of that order, which would split it.", "The remaining notes are on the crystal's structure and ground state.", "r²SCAN puts the magnetic metals Cr, Fe and Co too low in energy beside many of their compounds, so one that has been made can seem unstable, most of all where that element is among its competing phases.", "r²SCAN can give a metal moments that are too large, or that the real one lacks, and can choose the wrong order."], "caution": "Some of these results are doubtful; see the notes after them.", "values": {"sites": {"Y1": {"Vzz_1e21_V_per_m2": 3.79, "asymmetry": 0.29}, "Y2": {"Vzz_1e21_V_per_m2": 2.75, "asymmetry": 0.24}, "Co": {"Vzz_1e21_V_per_m2": 4.38, "asymmetry": 0.79, "isotope": "59Co", "quadrupole_coupling_size_MHz": 44.4, "highest_NQR_line_MHz": 8.89}, "In1": {"Vzz_1e21_V_per_m2": -15.1, "asymmetry": 0.18, "Vzz_axis": "at 63° to its shortest bond (to In)", "isotope": "115In", "quadrupole_coupling_size_MHz": 282, "highest_NQR_line_MHz": 47.0}, "In2": {"Vzz_1e21_V_per_m2": -11.8, "asymmetry": 0.07, "Vzz_axis": "at 21° to its shortest bond (to Co)", "isotope": "115In", "quadrupole_coupling_size_MHz": 220, "highest_NQR_line_MHz": 36.7}, "In3": {"Vzz_1e21_V_per_m2": -10.1, "asymmetry": 0.04, "Vzz_axis": "at 16° to its shortest bond (to Co)", "isotope": "115In", "quadrupole_coupling_size_MHz": 189, "highest_NQR_line_MHz": 31.6}}}, "structure": {"cell": {"a": 7.641, "b": 3.595, "c": 9.48, "beta": 95.25}, "sites": [["Y", "2m", 0.2708, 0, 0.5605], ["Y", "2m", 0.327, 0, 0.1534], ["Co", "2n", 0.4391, 0.5, 0.3803], ["In", "1b", 0, 0.5, 0], ["In", "2n", 0.0535, 0.5, 0.3193], ["In", "2n", 0.3296, 0.5, 0.8502]], "relaxed_in": "r²SCAN", "starting_structure": "a calculated one from the Alexandria database"}, "ground_state": {"method": "r²SCAN", "program": "dft", "energy_above_hull_meV_per_atom": 70, "magnetic_order": "ferromagnetic", "kind_of_order_is_decided_in_this_method": false}, "notes_on_the_results": {"notes": ["By Löwdin's projections, In1's p orbital along the axis of Vzz holds 0.86 electrons, and the two across it 0.64 each on average; In2's p orbital along the axis of Vzz holds 0.89 electrons, and the two across it 0.70 each on average; In3's p orbital along the axis of Vzz holds 0.86 electrons, and the two across it 0.71 each on average. These counts move charge from anions to cations, so they compare only between sites with like neighbours, and to about 0.03 electron. In our tests such counts followed large changes of a gradient, but not always those of about 10%.", "At Y1, Y2 and Co, a coarser mesh of k-points may change the gradient by up to a quarter, or by 0.04 × 10²¹ V/m² where it is small.", "The remaining notes are on the crystal's structure and ground state.", "The magnetic order is undecided, since the lowest states are too close to rank with confidence."]}, "run_times": {"this_property": ["r²SCAN single point with electric field gradients, 2 runs (11 atoms, spin-polarised): 49 s (360 k-points) and 1.7 min (720 k-points) on 16 vCPUs (AMD EPYC).", "r²SCAN single point (11 atoms, 384 k-points, spin-polarised): 79 s on 16 vCPUs (AMD EPYC).", "Together these used 62 vCPU-minutes."]}}